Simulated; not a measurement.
{"formula": "K3B3O4(OH)4·2H2O", "space_group": "Cmc2_1", "property": "relaxed structure and formation energy", "method": {"name": "r²SCAN", "program": "dft", "known_error": "On oxides and halides in our tests, it missed measured formation enthalpies by 0.07 eV per atom and volumes by 1% on average. Its competing phases and elements may have used any of our builds. Put on one zero, their energies agreed within 0.13 meV per atom in nine of ten, but about one magnetic run in fifty ended in another state."}, "notes": ["The hull is built from a list of measured and predicted phases of these elements, in the same method. Most of those were relaxed by a learned potential and then loosely by DFT, which in a few left the potential's cell as it was.", "The formation energy leaves out zero-point energy, which matters with so much hydrogen.", "A label such as K1 counts that element's sites, in the structure's order.", "The formation energy is relative to bcc K, H₂ molecules, α-rhombohedral B and O₂ molecules.", "Our list of phases has no other structure of this formula, so none was compared.", "The gap in r²SCAN is typically 20 to 30% too narrow, by our tests."], "values": {"formation_energy_eV_per_atom": -1.791, "energy_above_hull_meV_per_atom": 0, "cohesive_energy_eV_per_atom": 4.63, "band_gap_eV": 5.3, "gap_is_direct": false, "least_direct_gap_eV": 5.34, "density_g_per_cm3": 2.21, "volume_Å3_per_atom": 9.94, "magnetic_order": "none", "dimensions_of_bonding": 3, "is_polar": true, "nearest_neighbours_Å": {"H–O": 0.98, "B–O": 1.36, "K–O": 2.6}, "neighbours": {"K1 and K2": "10 O at 2.60 to 3.41 Å [more O from 3.82 Å]", "H1, H3 and H4": "1 O at 0.98 to 0.99 Å, facing 1 O at 1.77 to 1.83 Å (O–H···O 168 to 176°)", "H2": "1 O at 1.00 Å, facing 1 O at 1.64 Å (O–H···O 174°)", "B1": "3 O (1 at 1.36 and 2 at 1.38 Å)", "B2": "4 O (1 at 1.44, 1 at 1.48 and 2 at 1.49 Å)", "O1 and O3": "2 B at 1.38 to 1.49 Å (121 to 122° apart) and 2 K at 2.60 to 2.88 Å", "O2": "1 B at 1.36 Å and 2 K at 3.35 and 3.41 Å", "O4 and O6": "1 H at 0.98 Å, 1 B at 1.48 to 1.49 Å and 3 K at 2.68 to 3.10 Å", "O5": "2 H at 0.99 and 1.00 Å (105° apart) and 4 K at 2.89 to 3.35 Å"}, "shortest_distances_of_other_pairs_Å": {"K–B": 3.26}, "lowest_mixture_of_other_formulas": [{"formula": "K2B4O5(OH)4", "space_group": "Pbcn", "share_of_atoms": 0.594, "formation_energy_eV_per_atom": -2.104}, {"formula": "KOH·H2O", "space_group": "P2_1/c", "share_of_atoms": 0.312, "formation_energy_eV_per_atom": -1.302, "structure_is_from": "the Materials Project"}, {"formula": "KOH·2H2O", "space_group": "Fdd2", "share_of_atoms": 0.094, "formation_energy_eV_per_atom": -1.222, "structure_is_from": "the Materials Project"}], "energy_above_that_mixture_meV_per_atom": -20}, "measured": ["Measured at an unlisted temperature: a = 13.806 Å, b = 7.910 Å and c = 9.093 Å (Liu et al., Inorganic Chemistry, 2016; COD 4348526). The relaxed volume is 3.9% smaller. In the measured cell, the relaxed fractional coordinates put every atom but H within 0.07 Å of its measured place, and every H within 0.29 Å. A measured place of H is often rough, above all where it was found with X-rays, which hardly see H and put it too near the atom that it is bonded to.", "Measured on K3B3O6(H2O)4 (phase not stated): density 2.25 g/cm³ (single crystal, 298 K, directly measured density).", "Measured on K3B3O6(H2O)4 (phase not stated): density 2.24 g/cm³ (single crystal, X-ray density).", "Measured: volume 10.34 Å³/atom (296 K, diffraction)."], "structure": {"cell": {"a": 13.612, "b": 7.797, "c": 8.989}, "sites": [["K", "4a", 0, 0.0623, 0], ["K", "8b", 0.2116, 0.4519, 0.0077], ["H", "8b", 0.0776, 0.272, 0.5356], ["H", "8b", 0.1007, 0.2225, 0.7596], ["H", "8b", 0.1601, 0.0484, 0.77], ["H", "8b", 0.2321, 0.2184, 0.2403], ["B", "4a", 0, 0.4779, 0.7421], ["B", "8b", 0.092, 0.2522, 0.3052], ["O", "4a", 0, 0.1685, 0.2745], ["O", "4a", 0, 0.3115, 0.697], ["O", "8b", 0.0882, 0.438, 0.2657], ["O", "8b", 0.1249, 0.2319, 0.4616], ["O", "8b", 0.1592, 0.1672, 0.8077], ["O", "8b", 0.169, 0.1677, 0.2122]], "relaxed_in": "r²SCAN", "before_relaxation": {"source": "a measured one from the Crystallography Open Database", "space_group": "Cmc2_1", "cell": {"a": 13.806, "b": 7.91, "c": 9.093}, "sites": [["K", "4a", 0, 0.0705, 0], ["K", "8b", 0.2116, 0.4527, 0.0103], ["H", "8b", 0.0885, 0.2562, 0.5285], ["H", "8b", 0.115, 0.2119, 0.7751], ["H", "8b", 0.1624, 0.0731, 0.7777], ["H", "8b", 0.2117, 0.2136, 0.2378], ["B", "4a", 0, 0.4782, 0.7449], ["B", "8b", 0.0902, 0.2531, 0.3047], ["O", "4a", 0, 0.17, 0.2791], ["O", "4a", 0, 0.3168, 0.7021], ["O", "8b", 0.086, 0.4376, 0.2657], ["O", "8b", 0.124, 0.234, 0.459], ["O", "8b", 0.1612, 0.1711, 0.8058], ["O", "8b", 0.1656, 0.1692, 0.212]]}}, "notes_on_the_results": {"notes": ["DFT reaches this structure both by itself and after a learned potential has taken the relaxation's first steps. No distortion of lower symmetry was looked for, except any that an order of spins or orbitals brings, so the crystal may be unstable against one.", "Through its 3 O, B1 shares corners with 2 B (B–O–B 122°). Through its 4 O, B2 shares corners with 2 B (B–O–B 121 to 122°). That count leaves out K.", "The relaxed crystal is itself among the listed phases, and the Materials Project or the COD lists a sample in its space group.", "No moments survive from a start with parallel spins.", "The band gap is indirect, from a point near k = (1, 0.33, 0) to Γ. The least direct gap lies at Γ. Here k is in the reciprocal axes of the conventional cell."]}, "run_times": {"relaxation_and_ground_state": ["The learned potential PET-MAD, first guess at the structure, which DFT may not use (48 atoms): 39 s on 4 vCPUs (AMD EPYC).", "r²SCAN single point, 3 runs (48 atoms): from 17 s to 22 s (both of those: 3×3×3 k-mesh, spin-polarised) on 16 vCPUs (AMD EPYC), summing to 59 s.", "r²SCAN relaxation, 2 runs (48 atoms, 3×3×3 k-mesh): 19 s (8 steps) and 21 s (6 steps) on 16 vCPUs (AMD EPYC).", "r²SCAN single point with band energies, 2 runs (48 atoms, 3×3×3 k-mesh): 15 s (bands at 15 k-points) and 31 s (bands at 65 k-points) on 16 vCPUs (AMD EPYC).", "Together these used 41 vCPU-minutes."]}}